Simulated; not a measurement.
{"material": "amorphous Hf₇₅Zr₁₇Si₈ oxide", "family": "amorphous high-κ oxides", "design": {"base": "Hf", "second": "Si", "second_percent": 8, "third": "Zr", "third_percent": 17, "fourth": null, "fourth_percent": 0, "nitrogen": 0}, "nominal_atomic_percent": {"Hf": 25.0, "O": 66.67, "Si": 2.67, "Zr": 5.67}, "method": "One cell of this glass, which learned potentials quenched from the melt and DFT then relaxed. One cell's values scatter about the glass's. Springs kept the hot anions from pairing. So fast a quench leaves more disorder than a real glass has, and the composition may really crystallise or unmix. VASP then calculated the cells in r²SCAN+rVV10 at one k-point, without spin. A cell counts as relaxed if no force is over 0.15 eV/Å. A learned potential proposes how the ions follow a strain or a field, and directions in which it slides are pinned. That can leave one cell's modulus a fifth too high. The moduli are Voigt's averages, an upper bound. Neighbours are counted within 1.32 times the cation's usual distance to its three nearest anions, and their means are over the cations. The mean bond length averages each kind of bond's median. The formation energy is from the elements' crystals and molecules, whose runs had their own cutoff and k-meshes, with no correction. The electrons' responses are plain r²SCAN's. The spectrum is of independent electrons on a finer mesh, with the empty bands raised by HSE06's shift. Tauc's line is fitted where α is 30,000 to 200,000 per cm, and no gap is given where it ends well below the cells' lowest transitions. The index is at 633 nm, from ε∞ in a finite field, with that spectrum's dispersion.", "check_against_measurements": {"summary": "Against measurements on dense films and bulk glasses of oxides and oxynitrides, this method's mean error, and its root-mean-square error in a change, were: density 1% low and 5% (45 cases); Young's modulus 18% low and 21% (29 cases); index 1% high and 3% (34 cases); dielectric constant κ 3% low and 37% (76 cases); Tauc gap 13% low and 23% (31 cases, and 1 with no value). Over amorphous materials of all sorts, they were 1% high and 2% for 50 bond lengths, and 1% high and 13% for 53 coordination numbers. No formation energy or thermal conductivity was compared.", "properties": {"density": {"bar": "met", "least_change_taken_as_resolved": "12%"}, "Young's modulus": {"bar": "missed, with an error in a change of 21% (23% among films), against a bar of 11% and 64% for predicting no change", "least_change_taken_as_resolved": "26%"}, "refractive index": {"bar": "missed, with an error in a change of 4.1% among films, against a bar of 3.5% and 19% for predicting no change", "least_change_taken_as_resolved": "7%"}, "dielectric constant κ": {"bar": "missed, with an error in a change of 37% (45% among films), against a bar of 15% and 90% for predicting no change", "least_change_taken_as_resolved": "57%"}, "Tauc gap": {"bar": "missed, with an error in a change of 23%, against a bar of 9% and 39% for predicting no change", "least_change_taken_as_resolved": "26%"}, "mean bond length": {"bar": "missed, with an error in a change of 2.7% among films, against a bar of 2% and 22% for predicting no change", "least_change_taken_as_resolved": "4%"}, "mean coordination number": {"bar": "missed, with an error in a change of 13% (15% among films), against a bar of 10% and 69% for predicting no change", "least_change_taken_as_resolved": "17%"}}}, "atoms_in_the_cell": {"Hf": 25, "O": 66, "Si": 2, "Zr": 6}, "density_g_per_cm3": 8.501, "youngs_modulus_gpa": 172.856, "mean_coordination": 6.333, "mean_bond_length_angstrom": 2.089, "formation_energy_ev_per_atom": -3.689, "static_dielectric_constant": 19.076, "refractive_index": 2.099, "tauc_gap_ev": 5.32, "bulk_modulus_gpa": 156.577, "shear_modulus_gpa": 65.674, "electronic_dielectric_constant": 4.277, "hse06_gap_between_levels_at_gamma_ev": 5.137, "failures": [], "structure_from_the_learned_potential": {"cubic_cell_side_angstrom": 10.621, "positions_angstrom": {"Hf": [[9.409, 5.834, 0.75], [7.304, 4.737, 5.77], [4.674, 2.71, 5.073], [4.332, 9.851, 0.634], [9.453, 0.776, 9.574], [4.624, 10.254, 5.747], [3.663, 3.046, 1.566], [1.864, 4.908, 6.303], [10.349, 4.753, 3.659], [7.104, 4.092, 2.575], [7.104, 0.305, 3.293], [6.523, 1.492, 0.311], [4.762, 6.482, 5.099], [3.5, 8.125, 7.945], [0.366, 7.833, 5.657], [7.863, 3.522, 8.64], [2.441, 5.547, 10.376], [1.408, 2.181, 4.548], [0.914, 3.104, 9.485], [9.392, 6.618, 8.21], [6.295, 7.334, 2.353], [1.528, 0.077, 7.498], [1.193, 8.518, 10.21], [7.747, 8.574, 5.531], [9.028, 1.459, 6.149]], "O": [[2.741, 3.022, 5.844], [7.677, 1.973, 2.193], [0.966, 0.639, 3.138], [7.757, 7.711, 9.049], [5.423, 7.963, 0.665], [3.154, 5.067, 1.748], [0.984, 6.209, 4.592], [6.354, 9.554, 6.669], [2.744, 0.095, 4.83], [4.382, 5.576, 9.541], [8.271, 2.414, 10.311], [2.16, 7.074, 9.011], [0.104, 1.706, 0.314], [8.706, 5.037, 7.194], [5.238, 4.517, 6.08], [8.118, 0.028, 5.11], [5.514, 10.613, 9.54], [3.57, 10.3, 7.531], [5.328, 8.02, 8.668], [2.626, 3.436, 10.53], [3.193, 5.403, 4.565], [6.315, 5.09, 8.204], [6.02, 10.542, 1.633], [3.356, 2.474, 3.454], [0.828, 3.234, 2.832], [8.46, 0.253, 7.813], [4.015, 3.5, 8.095], [3.173, 9.957, 2.233], [2.193, 7.24, 0.94], [5.64, 3.235, 1.411], [6.792, 8.821, 3.695], [4.272, 7.45, 3.262], [4.175, 1.363, 0.346], [9.577, 2.164, 4.254], [6.497, 3.257, 4.302], [6.887, 5.692, 1.101], [9.841, 2.466, 8.318], [0.437, 4.802, 10.603], [9.115, 4.114, 1.932], [8.477, 5.036, 4.198], [2.127, 1.611, 8.64], [1.614, 4.463, 8.244], [8.381, 7.562, 1.667], [0.46, 9.396, 1.145], [4.137, 8.264, 5.883], [6.116, 2.496, 9.172], [0.43, 6.358, 7.004], [9.435, 8.206, 4.401], [1.393, 8.639, 3.726], [1.632, 8.79, 6.849], [0.441, 0.985, 6.115], [0.426, 3.849, 5.398], [8.394, 5.27, 9.667], [0.072, 6.349, 2.323], [0.322, 10.059, 8.974], [3.758, 6.087, 7.111], [5.408, 0.795, 4.285], [7.661, 2.845, 6.675], [3.011, 9.366, 9.786], [4.935, 1.487, 6.649], [6.779, 6.801, 5.832], [9.255, 8.182, 6.886], [9.018, 10.498, 2.5], [10.229, 7.216, 9.993], [6.052, 5.694, 3.548], [7.914, 10.456, 10.337]], "Si": [[2.102, 10.114, 3.42], [4.69, 4.917, 7.915]], "Zr": [[4.243, 1.629, 8.643], [6.974, 9.546, 8.643], [9.848, 8.666, 2.457], [6.271, 6.509, 9.847], [9.877, 1.826, 2.226], [2.443, 6.627, 2.917]]}}, "structure_relaxed_by_dft": {"cubic_cell_side_angstrom": 10.614, "positions_angstrom": {"Hf": [[9.424, 5.82, 0.745], [7.292, 4.741, 5.765], [4.671, 2.707, 5.064], [4.331, 9.845, 0.627], [9.443, 0.76, 9.561], [4.637, 10.251, 5.753], [3.655, 3.038, 1.561], [1.868, 4.907, 6.303], [10.342, 4.747, 3.665], [7.101, 4.098, 2.576], [7.109, 0.303, 3.292], [6.515, 1.503, 0.323], [4.76, 6.485, 5.094], [3.498, 8.122, 7.941], [0.368, 7.827, 5.65], [7.856, 3.518, 8.633], [2.442, 5.542, 10.36], [1.411, 2.178, 4.551], [0.917, 3.086, 9.473], [9.395, 6.607, 8.201], [6.29, 7.326, 2.348], [1.536, 0.074, 7.474], [1.191, 8.52, 10.202], [7.747, 8.57, 5.529], [9.019, 1.472, 6.146]], "O": [[2.743, 3.021, 5.844], [7.668, 1.975, 2.194], [0.968, 0.647, 3.142], [7.754, 7.695, 9.02], [5.42, 7.972, 0.666], [3.159, 5.057, 1.743], [0.978, 6.198, 4.586], [6.356, 9.554, 6.668], [2.745, 0.1, 4.837], [4.382, 5.57, 9.527], [8.268, 2.405, 10.305], [2.152, 7.07, 9.005], [0.1, 1.703, 0.305], [8.704, 5.032, 7.187], [5.226, 4.518, 6.082], [8.125, 0.022, 5.11], [5.502, 10.611, 9.54], [3.575, 10.291, 7.527], [5.329, 8.016, 8.671], [2.626, 3.429, 10.514], [3.187, 5.396, 4.567], [6.317, 5.082, 8.189], [6.013, 10.545, 1.634], [3.356, 2.466, 3.448], [0.824, 3.232, 2.832], [8.447, 0.256, 7.808], [4.001, 3.499, 8.092], [3.169, 9.946, 2.23], [2.195, 7.234, 0.933], [5.63, 3.229, 1.422], [6.791, 8.812, 3.693], [4.273, 7.438, 3.254], [4.162, 1.363, 0.351], [9.547, 2.185, 4.248], [6.492, 3.268, 4.305], [6.849, 5.68, 1.109], [9.83, 2.462, 8.304], [0.445, 4.8, 10.593], [9.113, 4.115, 1.933], [8.472, 5.042, 4.195], [2.12, 1.603, 8.627], [1.613, 4.466, 8.248], [8.373, 7.539, 1.658], [0.457, 9.393, 1.147], [4.14, 8.263, 5.88], [6.109, 2.497, 9.173], [0.437, 6.35, 6.997], [9.427, 8.194, 4.395], [1.387, 8.639, 3.732], [1.639, 8.772, 6.851], [0.434, 0.986, 6.102], [0.429, 3.844, 5.395], [8.383, 5.262, 9.668], [0.078, 6.351, 2.319], [0.329, 10.051, 8.956], [3.752, 6.086, 7.106], [5.416, 0.8, 4.292], [7.645, 2.848, 6.673], [3.008, 9.358, 9.772], [4.922, 1.496, 6.646], [6.765, 6.801, 5.837], [9.259, 8.172, 6.877], [9.019, 10.494, 2.509], [10.224, 7.213, 9.985], [6.058, 5.695, 3.563], [7.908, 10.436, 10.337]], "Si": [[2.101, 10.111, 3.422], [4.688, 4.91, 7.898]], "Zr": [[4.237, 1.632, 8.641], [6.962, 9.537, 8.646], [9.837, 8.651, 2.454], [6.271, 6.497, 9.836], [9.866, 1.831, 2.222], [2.432, 6.617, 2.906]]}}, "run_times": ["melt and quench on the learned potential PET-MAD-S 1.6 (with VASP's single points, to correct its pressure), 6 runs (99 to 102 atoms): 3,569 to 8,179 s each on 4 vCPUs (AMD EPYC, Intel Xeon).", "r²SCAN+rVV10 relaxation in VASP, 6 runs (99 to 102 atoms): 350 to 2,167 s each on 16 vCPUs (AMD EPYC).", "r²SCAN response to a field in VASP, 4 runs (99 to 102 atoms): 1,174 to 2,642 s each on 16 vCPUs (AMD EPYC, Intel Xeon).", "r²SCAN+rVV10 force constants in VASP, 4 runs (99 to 102 atoms): 612 to 840 s each on 16 vCPUs (AMD EPYC).", "r²SCAN+rVV10 elastic constants in VASP, 6 runs (99 to 102 atoms): 740 to 1,692 s each on 16 vCPUs (AMD EPYC, Intel Xeon).", "HSE06 levels in VASP, 4 runs (99 to 102 atoms): 264 to 330 s each on 16 vCPUs (AMD EPYC).", "r²SCAN optical spectrum in VASP, 4 runs (99 to 102 atoms): 545 to 858 s each on 16 vCPUs (AMD EPYC, Intel Xeon)."]}